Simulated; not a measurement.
{"formula": "BaSrTa2O7", "space_group": "Immm", "property": "electric field gradients and quadrupole couplings", "method": {"name": "r²SCAN", "program": "dft", "known_error": "In our tests on 74 crystals, 83 quadrupole couplings of various elements lay typically 10% from the measured ones, and within 25% four times in five, though small ones can be far off."}, "notes": ["The gradients are for atoms at rest. Vzz is the tensor's principal value of largest size. A coupling is the size of eQVzz/h, for the isotope's tabulated quadrupole moment Q (Stone, IAEA, INDC(NDS)-0833, 2021). A site's number counts its element's sites in the structure's order.", "Spin–orbit coupling is left out, which can move the gradients at and beside Ta. In our tests it moved some heavy elements' by next to nothing, and Bi's in Bi₂Se₃ by over half.", "The remaining notes are on the crystal's structure and ground state.", "The gap in r²SCAN is typically 20 to 30% too narrow, by our tests."], "caution": "Some of these results are doubtful; see the notes after them.", "values": {"sites": {"Ba": {"Vzz_1e21_V_per_m2": -16.5, "asymmetry": 0.57, "isotope": "137Ba", "quadrupole_coupling_size_MHz": 94.3, "highest_NQR_line_MHz": 49.7}, "Sr1": {"Vzz_1e21_V_per_m2": 5.35, "asymmetry": 0.16, "isotope": "87Sr", "quadrupole_coupling_size_MHz": 39.5, "highest_NQR_line_MHz": 6.57}, "Sr2": {"Vzz_1e21_V_per_m2": 7.48, "asymmetry": 0.13, "isotope": "87Sr", "quadrupole_coupling_size_MHz": 55.2, "highest_NQR_line_MHz": 9.19}, "Ta": {"Vzz_1e21_V_per_m2": -14.6, "asymmetry": 0.49, "isotope": "181Ta", "quadrupole_coupling_size_MHz": 1116, "highest_NQR_line_MHz": 233}, "O1": {"Vzz_1e21_V_per_m2": 2.1, "asymmetry": 0.46, "Vzz_axis": "along c (towards a neighbouring Ta)", "isotope": "17O", "quadrupole_coupling_size_MHz": 1.3, "highest_NQR_line_MHz": 0.375}, "O2": {"Vzz_1e21_V_per_m2": 1.36, "asymmetry": 0.12, "Vzz_axis": "along b (towards a neighbouring Ta)", "isotope": "17O", "quadrupole_coupling_size_MHz": 0.84, "highest_NQR_line_MHz": 0.251}, "O3": {"Vzz_1e21_V_per_m2": 2.76, "asymmetry": 0.84, "Vzz_axis": "along b", "isotope": "17O", "quadrupole_coupling_size_MHz": 1.71, "highest_NQR_line_MHz": 0.464}, "O4": {"Vzz_1e21_V_per_m2": 2.86, "asymmetry": 0.69, "Vzz_axis": "along a (towards a neighbouring Ta)", "isotope": "17O", "quadrupole_coupling_size_MHz": 1.77, "highest_NQR_line_MHz": 0.493}, "O5": {"Vzz_1e21_V_per_m2": -2.09, "asymmetry": 0.03, "Vzz_axis": "towards a neighbouring Ta", "isotope": "17O", "quadrupole_coupling_size_MHz": 1.3, "highest_NQR_line_MHz": 0.389}}}, "structure": {"cell": {"a": 3.993, "b": 7.838, "c": 20.297}, "sites": [["Ba", "4i", 0, 0, 0.2379], ["Sr", "2a", 0, 0, 0], ["Sr", "2d", 0.5, 0, 0.5], ["Ta", "8l", 0, 0.252, 0.3972], ["O", "4h", 0, 0.2129, 0.5], ["O", "4i", 0, 0, 0.3876], ["O", "4j", 0.5, 0, 0.0794], ["O", "8l", 0, 0.2464, 0.0924], ["O", "8l", 0, 0.2966, 0.3072]], "relaxed_in": "r²SCAN", "starting_structure": "a measured one from the Crystallography Open Database"}, "ground_state": {"method": "r²SCAN", "program": "dft", "energy_above_hull_meV_per_atom": 0, "magnetic_order": "none"}, "notes_on_the_results": {"notes": ["By Löwdin's projections, O1's p orbital along the axis of Vzz holds 1.65 electrons, and the two across it 1.69 each on average; O3's p orbital along the axis of Vzz holds 1.61 electrons, and the two across it 1.69 each on average; O4's p orbital along the axis of Vzz holds 1.61 electrons, and the two across it 1.69 each on average. These counts move charge from anions to cations, so they compare only between sites with like neighbours, and to about 0.03 electron. So small an imbalance says little about the gradient.", "Where the asymmetry is near 1, Vzz's sign and axis say little."]}, "run_times": {"this_property": ["r²SCAN single point with electric field gradients (22 atoms, 120 k-points): 15 s on 4 vCPUs (AMD EPYC).", "r²SCAN single point (22 atoms, 120 k-points): 23 s on 4 vCPUs (AMD EPYC).", "Together these used 2.5 vCPU-minutes."]}}